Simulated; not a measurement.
{"formula": "AgAlSeS", "space_group": "I2_12_12_1", "property": "Seebeck coefficient against doping and temperature", "of": {"carriers": "holes"}, "method": {"name": "Boltzmann equation at a constant relaxation time, on r²SCAN's bands with spin–orbit coupling", "program": "The DFT code and BoltzTraP2 26.3.1", "known_error": "In our only tests with gaps over 1 eV in r²SCAN, on three oxides and TiCoSb, whose gaps reach 2.2 eV, it fell short of all 14 measured coefficients, typically by a third."}, "notes": ["BoltzTraP2 interpolated the bands from 183 k-points that symmetry leaves distinct, and misses further points near the edges by about 2 meV.", "Each mass is that of one parabolic band with as many holes and the same conductivity or Seebeck coefficient.", "The values without an axis are for grains of all orientations side by side.", "While one sign of carrier conducts, the coefficient depends on how the relaxation time changes with energy, and not on its length. The second set of values has scattering in proportion to the density of states, which in doped crystals missed measurements by more, nearly always falling short, and sometimes had the wrong sign.", "Doping only moves the Fermi level in the static crystal's bands, which is crude at 10²¹ per cm³. Phonon drag and polarons are left out, and whether the crystal can be so doped or so heated isn't calculated.", "The remaining notes are on the crystal's structure and ground state.", "r²SCAN puts Cu's and Ag's filled d levels too high, so such a compound's gap is typically 0.6 to 1.1 eV too narrow, and can close."], "caution": "Some of these results are doubtful; see the notes after them.", "values": {"net_doping_per_cm3": [1e+18, 1e+19, 1e+20, 1e+21], "seebeck_coefficient_microvolt_per_K": {"300 K": [618, 423, 251, 135], "600 K": [763, 565, 369, 185], "900 K": [809, 610, 412, 218]}, "seebeck_coefficient_with_scattering_by_density_of_states_microvolt_per_K": {"300 K": [481, 286, 113, 8], "600 K": [636, 438, 245, 87], "900 K": [721, 523, 327, 150]}, "seebeck_coefficient_by_axis_microvolt_per_K": {"a": {"300 K": [634, 439, 266, 147], "600 K": [776, 578, 382, 195], "900 K": [819, 621, 423, 227]}, "b": {"300 K": [617, 422, 247, 123], "600 K": [751, 553, 357, 172], "900 K": [795, 596, 398, 203]}, "c": {"300 K": [598, 403, 234, 135], "600 K": [759, 561, 366, 187], "900 K": [811, 613, 415, 222]}}, "conductivity_over_relaxation_time_1e18_per_ohm_m_s": {"300 K": [0.018, 0.18, 1.7, 13], "600 K": [0.011, 0.11, 1.1, 9.2], "900 K": [0.0079, 0.079, 0.78, 7.2]}, "conductivity_over_relaxation_time_by_axis_1e18_per_ohm_m_s": {"a": {"300 K": [0.019, 0.19, 1.8, 15], "600 K": [0.013, 0.13, 1.3, 11], "900 K": [0.0099, 0.099, 0.99, 9.2]}, "b": {"300 K": [0.022, 0.22, 2.0, 15], "600 K": [0.012, 0.12, 1.2, 10], "900 K": [0.0083, 0.083, 0.82, 7.3]}, "c": {"300 K": [0.014, 0.14, 1.2, 8.4], "600 K": [0.0076, 0.076, 0.74, 6.3], "900 K": [0.0055, 0.055, 0.55, 5.0]}}, "fermi_level_below_the_valence_band_top_eV": {"300 K": [-0.1, -0.04, 0.02, 0.11], "600 K": [-0.31, -0.19, -0.07, 0.06], "900 K": [-0.54, -0.36, -0.18, 0.01]}, "conductivity_mass_in_electron_masses": {"300 K": [1.5, 1.5, 1.7, 2.2], "600 K": [2.6, 2.6, 2.6, 3.1], "900 K": [3.6, 3.6, 3.6, 3.9]}, "seebeck_mass_in_electron_masses": {"300 K": [2.6, 2.7, 3.2, 5.3], "600 K": [4.0, 4.0, 4.1, 4.2], "900 K": [3.8, 3.8, 3.8, 3.7]}, "highest_power_factor_over_relaxation_time_1e10_W_per_m_K2_s": {"300 K": 23, "600 K": 32, "900 K": 34}, "doping_at_that_power_factor_per_cm3": {"300 K": 1e+21, "600 K": 1e+21, "900 K": 1e+21}, "seebeck_coefficient_at_that_power_factor_microvolt_per_K": {"300 K": 135, "600 K": 185, "900 K": 218}, "gap_of_these_bands_eV": 2.06}, "structure": {"cell": {"a": 5.763, "b": 5.96, "c": 10.63}, "sites": [["Ag", "4c", 0, 0.25, 0.1068], ["Al", "4c", 0, 0.25, 0.6213], ["Se", "4a", 0.2801, 0, 0.25], ["S", "4b", 0.25, 0.5515, 0]], "relaxed_in": "r²SCAN", "starting_structure": "a calculated one from the Open Quantum Materials Database"}, "ground_state": {"method": "r²SCAN", "program": "dft", "energy_above_hull_meV_per_atom": 4, "magnetic_order": "none"}, "notes_on_the_results": {"notes": ["The bands have a gap of 2.06 eV, against a gap of 2.09 eV without spin–orbit coupling.", "Within 0.3 eV of their top, the valence bands have maxima at a point near k = (0, 0.64, 0) (2 valleys, in one spin–orbit branch), at a point near k = (0, 0.64, 0) (2 valleys, in one spin–orbit branch, 0.03 eV lower), at Γ (one valley, 0.08 eV lower), at a point near k = (0.53, 0, 0) (2 valleys, in one spin–orbit branch, 0.10 eV lower) and further off at other points. Here k is in the reciprocal axes of the conventional cell. Valleys with a barrier of under 15 meV between them count as one. Where the coupling parts the spins, a valley that is named for a point may lie beside it.", "The highest power factor is sought among the dopings of 10¹⁷ to 10²¹ per cm³ that give the coefficient the carriers' own sign, and leave the Fermi level within 0.5 eV of the gap. At 300, 600 and 900 K it is still rising at one of those limits."]}, "run_times": {"this_property": ["r²SCAN+SOC single point with band energies, 3 runs (8 atoms, 72 k-points): from 11 s (bands at 27 k-points) to 27 s (bands at 144 k-points) on 16 vCPUs (AMD EPYC), summing to 54 s.", "BoltzTraP2, band interpolation and Boltzmann transport (8 atoms, 14 bands, 183 irreducible k-points): 6 s on 4 vCPUs (Intel Xeon).", "BoltzTraP2, band interpolation and search for valleys (8 atoms, 14 bands, 183 irreducible k-points): 3 s on 4 vCPUs (Intel Xeon).", "Together these used 15 vCPU-minutes."]}}